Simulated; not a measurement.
{"formula": "InAlTeO6", "space_group": "P-31c", "property": "electronic permittivity and Born charges", "method": {"name": "HSE06 perturbation theory, with the ions held, on the structure from r²SCAN", "program": "dft", "known_error": "In our tests of HSE06 on 19 crystals without moments, the electronic permittivity was typically 2% from the measured one, and at worst 35% too low."}, "notes": ["The indices and the reflectance, at normal incidence, hold well below the gap and above the vibrations, and the polarisability is by Clausius and Mossotti's relation. A single permittivity is a mean over directions, and the single index and the reflectance follow from the mean electronic permittivity. The principal indices are listed lowest first, and the birefringence is their spread.", "Tensors have x along a and y in the plane of a and b, and a Born tensor is that of the atom at its site's listed position, with a row for each direction of the field.", "The structure's stability wasn't tested in HSE06.", "The values leave out spin–orbit coupling.", "The remaining notes are on the crystal's structure and ground state.", "The gap in r²SCAN is typically 20 to 30% too narrow, by our tests."], "values": {"electronic_permittivity": 3.62, "refractive_index": 1.9, "principal_refractive_indices": [1.858, 1.923, 1.923], "birefringence": 0.064, "reflectance_below_the_gap": 0.097, "electronic_polarisability_Å3_per_formula_unit": 11.1, "electronic_permittivity_tensor": [[3.7, 0, 0], [0, 3.7, 0], [0, 0, 3.45]], "born_charges_e": [{"site": "In", "mean": 3.8, "tensor": [[3.65, -0.4, 0], [0.4, 3.65, 0], [0, 0, 4.09]]}, {"site": "Al", "mean": 2.97, "tensor": [[3.36, 0, 0], [0, 3.36, 0], [0, 0, 2.18]]}, {"site": "Te", "mean": 5.01, "tensor": [[5.25, 0, 0], [0, 5.25, 0], [0, 0, 4.54]]}, {"site": "O", "mean": -1.96, "tensor": [[-2.21, -0.05, 0.38], [0.01, -1.88, -0.46], [0.47, -0.42, -1.8]]}]}, "structure": {"cell": {"a": 4.998, "c": 9.197}, "sites": [["In", "2b", 0, 0, 0], ["Al", "2c", "1/3", "2/3", 0.25], ["Te", "2d", "2/3", "1/3", 0.25], ["O", "12i", 0.0031, 0.3611, 0.1371]], "relaxed_in": "r²SCAN", "starting_structure": "a calculated one from the Alexandria database"}, "ground_state": {"method": "r²SCAN", "program": "dft", "energy_above_hull_meV_per_atom": 12, "magnetic_order": "none"}, "run_times": {"this_property": ["HSE06 single point (18 atoms, 32 k-points): 11 s on 16 vCPUs (AMD EPYC).", "HSE06 DFPT permittivity and Born charges with their ground state (18 atoms, 32 k-points, further k-points of its own for the field's response): 55 s on 16 vCPUs (AMD EPYC).", "Together these used 18 vCPU-minutes."]}}